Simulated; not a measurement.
{"formula": "Au2BiAs", "space_group": "R-3m", "property": "Mössbauer parameters", "of": {"nucleus": "197Au"}, "method": {"name": "r²SCAN", "program": "dft", "known_error": "Those of linear gold(I) were 11 to 38% too small, and those of square-planar gold(III) up to 1.9 mm/s off, most of all where the measured one is near zero."}, "notes": ["Spin–orbit coupling is left out, which can move the gradients at and beside Au and Bi. In our tests it moved some heavy elements' by next to nothing, and Bi's in Bi₂Se₃ by over half.", "The line was fitted to shifts from −1.47 to +2.45 mm/s, so one outside that range may be further off."], "structure": {"cell": {"a": 4.049, "c": 18.809}, "sites": [["Au", "6c", 0, 0, 0.2373], ["Bi", "3a", 0, 0, 0], ["As", "3b", 0, 0, 0.5]], "relaxed_in": "r²SCAN", "starting_structure": "a calculated one from the Alexandria database"}, "values": {"sites": {"Au": {"isomer_shift_mm_per_s": null, "quadrupole_splitting_mm_per_s": 0.41, "Vzz_1e21_V_per_m2": 3.82, "asymmetry": 0, "Vzz_axis": "along c"}}}, "ground_state": {"method": "r²SCAN", "program": "dft", "energy_above_hull_meV_per_atom": 105, "magnetic_order": "none"}, "notes_on_the_results": {"notes": ["The parameters are for atoms at rest. Velocities are for the γ ray of 77.3 keV. The splitting has the sign of eQVzz, for the ground level's tabulated quadrupole moment Q of +547 mb (Stone, IAEA, INDC(NDS)-0833, 2021).", "At Au the isomer shift comes out as +3.17 mm/s.", "By Löwdin's projections in the DFT code, Au's d orbitals hold 9.61 electrons, and dxy + dx²−y² − (dxz + dyz)/2 − dz² is −0.01, with z along the axis of Vzz. These counts move charge from anions to cations, so they compare only between sites with like neighbours, and to about 0.03 electron. A positive imbalance makes Vzz more positive, but uneven p orbitals, which aren't counted, often outweigh it.", "The isomer shift is against a source in Pt, from the density at the nucleus by a straight line that is fitted to the measured shifts of 12 sites. It misses those by nearly a fifth of their range, so the shift isn't given as a value."]}, "run_times": {"this_property": ["r²SCAN single point with electric field gradients (4 atoms, 12,544 k-points): 2.7 min on 4 vCPUs (Intel Xeon).", "r²SCAN single point with electric field gradients on a coarser k-mesh as a check (4 atoms, 5,324 k-points): 99 s on 4 vCPUs (Intel Xeon).", "r²SCAN single point (4 atoms, 2,704 k-points): 45 s on 4 vCPUs (Intel Xeon).", "Together these used 20 vCPU-minutes."]}}